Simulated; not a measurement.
{"formula": "Cu2Cd", "space_group": "P6_3/mmc", "property": "Raman spectrum", "method": {"name": "harmonic modes at Γ, from force constants by perturbation theory in r²SCAN", "program": "The DFT code, with our own scripts for the modes and their symmetries", "known_error": "In our tests on 8 metals, half of 23 measured Raman lines were met within 2.1%, but three were 13 to 15% off."}, "notes": ["The lines' areas aren't calculated.", "The k-points can move a metal's low modes far: in our tests a denser mesh raised one by half in one metal, and made a large imaginary one real in another."], "caution": "Some of these results are doubtful; see the notes after them.", "structure": {"cell": {"a": 4.973, "c": 8.003}, "sites": [["Cu", "2a", 0, 0, 0], ["Cu", "6h", 0.1686, 0.3372, 0.25], ["Cd", "4f", "1/3", "2/3", 0.5616]], "relaxed_in": "r²SCAN", "starting_structure": "a calculated one from the Materials Project"}, "values": {"lines_allowed_by_symmetry": 7, "strongest_line_cm-1": null, "strongest_line_percent_of_area": null, "strongest_line_efficiency_1e-9_per_cm_per_sr": null, "total_efficiency_1e-9_per_cm_per_sr": null, "lines": [{"frequency_cm-1": 79, "symmetry": "E2g", "kinetic_energy_and_motion": "Cu 78%, Cd 22%"}, {"frequency_cm-1": 110, "symmetry": "E1g", "kinetic_energy_and_motion": "Cd 94%"}, {"frequency_cm-1": 118, "symmetry": "A1g", "kinetic_energy_and_motion": "Cd 100%"}, {"frequency_cm-1": 121, "symmetry": "E2g", "kinetic_energy_and_motion": "Cd 73%, Cu 27%"}, {"frequency_cm-1": 148, "symmetry": "E1g", "kinetic_energy_and_motion": "Cu 94%"}, {"frequency_cm-1": 198, "symmetry": "E2g", "kinetic_energy_and_motion": "Cu 96%"}, {"frequency_cm-1": 268, "symmetry": "A1g", "kinetic_energy_and_motion": "Cu 100%"}], "optical_modes_by_where_symmetry_allows_them": {"Raman": "2A1g + 2E1g + 3E2g", "infrared": "2A2u + 3E1u", "neither Raman nor infrared": "A2g + 2B1g + B1u + 3B2u + 3E2u"}}, "ground_state": {"method": "r²SCAN", "program": "dft", "energy_above_hull_meV_per_atom": 10, "magnetic_order": "none"}, "notes_on_the_results": {"notes": ["In r²SCAN the crystal has no gap, so any laser would be in resonance.", "A separate calculation of its harmonic spectrum, by frozen waves, found no imaginary mode at its own wavevectors."]}, "run_times": {"this_property": ["r²SCAN DFPT Γ-point phonons with their ground state (12 atoms, 600 k-points): 29 min on 16 vCPUs (Intel Xeon)."]}}